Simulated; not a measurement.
{"formula": "C14H18I2N2P2", "space_group": "P2_1", "property": "relaxed structure and formation energy", "method": {"name": "r²SCAN+rVV10", "program": "dft", "known_error": "On molecular and organic crystals with hydrogen in our tests, none with a Hubbard U, it put 14 formation energies 0.1 eV per atom below their measured enthalpies, and made volumes 5% too small, on average. Its competing phases and elements may have used any of our builds. Put on one zero, their energies agreed within 0.13 meV per atom in nine of ten, but about one magnetic run in fifty ended in another state."}, "notes": ["The values with spin–orbit coupling rest on a further run, with no atom moved. All the others leave it out.", "The hull is built from a list of measured and predicted phases of these elements, in the same method. Most of those were relaxed by a learned potential and then loosely by DFT, which in a few left the potential's cell as it was.", "The formation energy leaves out zero-point energy, which matters with so much hydrogen.", "The cohesive energy is relative to free atoms, and not to free molecules.", "An organic compound can lie far above the hull and still keep, since its bonds change only over high barriers.", "The groups are judged by their atoms' distances, and leave out bonds to metals.", "A label such as C1 counts that element's sites, in the structure's order.", "Our list of phases has no other structure of this formula, so none was compared.", "In a crystal of molecules, the gap in r²SCAN+rVV10 was typically 35 to 45% narrower than by G₀W₀ in our tests.", "With spin–orbit coupling a gap in r²SCAN+rVV10 is usually too narrow, so it needn't be nearer the real one than the gap without."], "values": {"formation_energy_eV_per_atom": -0.073, "energy_above_hull_meV_per_atom": 170, "cohesive_energy_eV_per_atom": 4.54, "band_gap_eV": 2.18, "gap_is_direct": false, "least_direct_gap_eV": 2.25, "density_g_per_cm3": 2.06, "volume_Å3_per_atom": 11.26, "magnetic_order": "none", "formation_energy_with_spin_orbit_eV_per_atom": -0.072, "band_gap_with_spin_orbit_eV": 2.05, "least_direct_gap_with_spin_orbit_eV": 2.12, "covalent_groups_of_non_metals_per_formula_unit": {"C14H18IN2P2": 1}, "dimensions_of_bonding": 0, "is_polar": true, "nearest_neighbours_Å": {"C–H": 1.08, "C–C": 1.37, "C–N": 1.46, "P–N": 1.63, "C–P": 1.78, "P–I": 2.55, "H–I": 3.06}, "neighbours": {"C1 and C6": "2 C at 1.38 to 1.43 Å (119 to 121° apart) and 1 P at 1.78 to 1.82 Å", "C2, C4, C8, C10, C11 and C12": "1 H at 1.08 to 1.09 Å and 2 C at 1.37 to 1.42 Å (C–C–C 119 to 122°)", "C3, C7, C13 and C14": "3 H at 1.09 to 1.10 Å and 1 N at 1.46 Å", "C5 and C9": "3 C at 1.41 to 1.43 Å", "H1, H2, H3, H4, H5, H6, H7, H8, H9, H10, H11, H12, H13, H14, H15, H16, H17 and H18": "1 C at 1.08 to 1.10 Å", "P1": "1 C at 1.82 Å, 1 P at 2.22 Å (C–P–P 89°) and 1 I at 2.55 Å", "P2": "2 N at 1.63 and 1.64 Å, 1 C at 1.78 Å and 1 P at 2.22 Å", "N1 and N2": "2 C at 1.46 Å (112 to 113° apart) and 1 P at 1.63 to 1.64 Å", "I1": "1 P at 2.55 Å", "I2": "4 H (1 at 3.06, 2 at 3.08 and 1 at 3.09 Å)"}, "lowest_mixture_of_other_formulas": [{"formula": "CH4", "space_group": "I-43m", "share_of_atoms": 0.329, "formation_energy_eV_per_atom": -0.258, "structure_is_from": "the Materials Project"}, {"formula": "NH4I", "space_group": "P4/nmm", "share_of_atoms": 0.316, "formation_energy_eV_per_atom": -0.499, "structure_is_from": "the Materials Project"}, {"formula": "C", "share_of_atoms": 0.303}, {"formula": "P", "share_of_atoms": 0.053}], "energy_above_that_mixture_meV_per_atom": 170}, "structure": {"cell": {"a": 7.321, "b": 8.836, "c": 13.45, "beta": 100.32}, "sites": [["C", "2a", 0.0116, 0, 0.1881], ["C", "2a", 0.022, 0.1479, 0.157], ["C", "2a", 0.0243, 0.4837, 0.535], ["C", "2a", 0.089, 0.6949, 0.9341], ["C", "2a", 0.11, 0.395, 0.8692], ["C", "2a", 0.1247, 0.2445, 0.8332], ["C", "2a", 0.2292, 0.1461, 0.4372], ["C", "2a", 0.2035, 0.594, 0.9932], ["C", "2a", 0.2184, 0.4418, 0.9627], ["C", "2a", 0.2402, 0.1427, 0.8921], ["C", "2a", 0.3355, 0.3345, 0.0204], ["C", "2a", 0.3431, 0.1885, 0.9859], ["C", "2a", 0.4251, 0.9188, 0.1989], ["C", "2a", 0.5022, 0.8972, 0.3824], ["H", "2a", 0.0361, 0.9703, 0.5449], ["H", "2a", 0.0808, 0.8114, 0.9581], ["H", "2a", 0.1028, 0.3825, 0.5611], ["H", "2a", 0.1155, 0.2278, 0.2015], ["H", "2a", 0.1343, 0.2426, 0.4252], ["H", "2a", 0.1179, 0.5815, 0.5449], ["H", "2a", 0.2556, 0.0287, 0.8645], ["H", "2a", 0.2912, 0.1377, 0.5172], ["H", "2a", 0.2852, 0.6298, 0.0646], ["H", "2a", 0.3385, 0.1633, 0.3932], ["H", "2a", 0.3119, 0.9365, 0.1355], ["H", "2a", 0.4182, 0.3674, 0.0926], ["H", "2a", 0.4334, 0.1075, 0.0308], ["H", "2a", 0.4428, 0.8772, 0.45], ["H", "2a", 0.4062, 0.4957, 0.6054], ["H", "2a", 0.4182, 0.2976, 0.6324], ["H", "2a", 0.4887, 0.8084, 0.1908], ["H", "2a", 0.4713, 0.5079, 0.8016], ["P", "2a", 0.0179, 0.2044, 0.7028], ["P", "2a", 0.1375, 0.9214, 0.3023], ["N", "2a", 0.1259, 0.0064, 0.4086], ["N", "2a", 0.3577, 0.9262, 0.2944], ["I", "2a", 0.2641, 0.5364, 0.2948], ["I", "2a", 0.3535, 0.8275, 0.6937]], "relaxed_in": "r²SCAN+rVV10", "before_relaxation": {"source": "a measured one from the Crystallography Open Database", "space_group": "P2_1", "cell": {"a": 7.532, "b": 9.024, "c": 13.837, "beta": 103.13}, "sites": [["C", "2a", 0.0098, 0, 0.1866], ["C", "2a", 0.0214, 0.1421, 0.1535], ["C", "2a", 0.0213, 0.494, 0.5424], ["C", "2a", 0.0885, 0.6823, 0.9402], ["C", "2a", 0.1101, 0.3945, 0.8673], ["C", "2a", 0.1262, 0.2514, 0.8277], ["C", "2a", 0.2007, 0.1699, 0.4247], ["C", "2a", 0.201, 0.5827, 0.9963], ["C", "2a", 0.2166, 0.436, 0.9625], ["C", "2a", 0.2435, 0.1514, 0.8846], ["C", "2a", 0.3321, 0.3295, 0.0173], ["C", "2a", 0.3426, 0.1935, 0.9811], ["C", "2a", 0.4192, 0.9248, 0.2125], ["C", "2a", 0.4867, 0.9093, 0.3942], ["H", "2a", 0.0381, 0.9822, 0.5279], ["H", "2a", 0.0832, 0.7807, 0.9638], ["H", "2a", 0.0879, 0.4032, 0.5668], ["H", "2a", 0.1013, 0.2119, 0.1925], ["H", "2a", 0.1066, 0.2468, 0.4091], ["H", "2a", 0.1065, 0.5775, 0.5503], ["H", "2a", 0.2582, 0.0552, 0.8598], ["H", "2a", 0.2603, 0.1746, 0.4953], ["H", "2a", 0.2708, 0.6116, 0.0596], ["H", "2a", 0.2914, 0.1861, 0.385], ["H", "2a", 0.3171, 0.9285, 0.1542], ["H", "2a", 0.4039, 0.3542, 0.081], ["H", "2a", 0.4187, 0.1224, 0.021], ["H", "2a", 0.4268, 0.8995, 0.4498], ["H", "2a", 0.428, 0.4929, 0.5935], ["H", "2a", 0.4465, 0.318, 0.6123], ["H", "2a", 0.485, 0.8311, 0.2127], ["H", "2a", 0.4979, 0.5078, 0.7899], ["P", "2a", 0.0135, 0.2179, 0.6991], ["P", "2a", 0.1351, 0.9314, 0.3034], ["N", "2a", 0.1156, 0.0222, 0.4013], ["N", "2a", 0.3495, 0.9354, 0.3027], ["I", "2a", 0.2509, 0.5536, 0.2964], ["I", "2a", 0.3686, 0.8404, 0.6952]]}}, "measured": ["Measured at 93 K: a = 7.532 Å, b = 9.024 Å, c = 13.837 Å and β = 103.13° (Kilian et al., Dalton transactions, 2006; COD 7007068). The relaxed volume is 6.5% smaller. In the measured cell, the relaxed fractional coordinates put every atom but H within 0.30 Å of its measured place, and every H within 0.45 Å. A measured place of H is often rough, above all where it was found with X-rays, which hardly see H and put it too near the atom that it is bonded to."], "notes_on_the_results": {"notes": ["DFT reaches this structure both by itself and after a learned potential has taken the relaxation's first steps. No distortion of lower symmetry was looked for, except any that an order of spins or orbitals brings, so the crystal may be unstable against one.", "Its volume ends 7% smaller than in the measured structure from which it began. The calculation leaves out thermal and zero-point expansion.", "The strongest bonds, judged by their lengths, form separate C₁₄H₁₈P₂N₂I groups and single I atoms, and the shortest contact between those is H–H at 2.18 Å. That joins two of one kind of part, and not parts of different kinds. Between atoms other than H it is I–I at 3.33 Å.", "The formation energy is relative to graphite, H₂ molecules, black P (measured enthalpies usually start from red P or else from white P, which lies higher), N₂ molecules and solid I₂.", "No moments survive from a start with parallel spins.", "The band gap is indirect, from the zone-boundary point k = (0, 0.5, 0.5) to the zone-boundary point k = (0.5, 0, −0.5). The least direct gap lies at the zone-boundary point k = (0.5, 0, 0). Here k is in the reciprocal axes of the conventional cell."]}, "run_times": {"relaxation_and_ground_state": ["The learned potential PET-MAD, first guess at the structure, which DFT may not use (76 atoms): 50 s on 4 vCPUs (AMD EPYC).", "r²SCAN+rVV10 single point, 3 runs (76 atoms, 12 k-points): from 28 s to 50 s (both of those: spin-polarised) on 16 vCPUs (Intel Xeon), summing to 1.9 min.", "r²SCAN+rVV10 relaxation, 3 runs (76 atoms): from 60 s (48 k-points, 2 steps) to 1.9 min (12 k-points, 13 steps) on 16 vCPUs (Intel Xeon), summing to 4.4 min.", "r²SCAN+rVV10 single point with band energies, 3 runs (76 atoms, 12 k-points): from 94 s (bands at 36 k-points) to 1.9 min (bands at 81 k-points) on 16 vCPUs (Intel Xeon), summing to 5.2 min.", "r²SCAN+rVV10+SOC single point with band energies, 2 runs (76 atoms, 12 k-points): 2.3 min (with a search for the band edges over many further k-points) and 2.5 min (bands at 12 k-points) on 16 vCPUs (Intel Xeon).", "Together these used 4.4 vCPU-hours."]}}